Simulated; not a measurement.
{"formula": "Nb4SiTe4", "space_group": "Pbam", "property": "surface energy and work function", "of": {"face": "(1 0 0)", "termination": "Te, with half a plane of Te at 0.30 Å, Nb at 1.57 Å, Nb at 1.76 Å, half a plane of Te at 1.92 Å and NbTe at 2.69 Å beneath it as cut"}, "method": {"name": "r²SCAN+rVV10 on a slab", "program": "dft"}, "notes": ["The cut isn't flat, but goes round some atoms.", "The cut breaks no bond between nearest neighbours.", "The slab is bare and stoichiometric. A learned potential (PET-OMat) chose its cut and starting positions, from which r²SCAN+rVV10 relaxed it.", "The values leave out spin–orbit coupling."], "caution": "Some of these results are doubtful; see the notes after them.", "structure": {"cell": {"a": 10.635, "b": 18.392, "c": 4.834}, "sites": [["Nb", "4g", 0.0623, 0.1202, 0], ["Nb", "4g", 0.2091, 0.965, 0], ["Nb", "4h", 0.1038, 0.89, 0.5], ["Nb", "4h", 0.1913, 0.0605, 0.5], ["Si", "4e", 0, 0, 0.25], ["Te", "4g", 0.1764, 0.8124, 0], ["Te", "4g", 0.1711, 0.6033, 0], ["Te", "4h", 0.1034, 0.2065, 0.5], ["Te", "4h", 0.1432, 0.4385, 0.5]], "relaxed_in": "r²SCAN+rVV10", "starting_structure": "a calculated one from the Materials Project", "slab": {"atoms": 36, "thickness_A": 10.6, "surface_cell": {"a": 4.83, "b": 18.39, "gamma": 90.0}}}, "values": {"surface_energy_J_per_m2": null, "work_function_eV": null}, "ground_state": {"method": "r²SCAN+rVV10", "program": "dft", "energy_above_hull_meV_per_atom": 0, "magnetic_order": "none"}, "notes_on_the_results": {"notes": ["More than 3.5 Å below the face, neighbouring atoms move 0.9 Å against each other as the slab relaxes, so it may no longer be a piece of this crystal. So its figures are unreliable, and none is given as a value.", "The remaining notes are on the crystal's structure and ground state.", "The ground state's bands, in r²SCAN+rVV10, touch or overlap only slightly, and that functional can close a real gap."], "on_the_method": {"known_error": "None applies, since it gives no value."}}, "run_times": {"this_property": ["The learned potential PET-OMat, first guess at the structure, which DFT may not use (36 atoms): 9 s on 4 vCPUs (AMD EPYC).", "The learned potential PET-OMat, screening and relaxations of candidate slabs, 3 runs (at most 112 atoms): from 48 s (1 face) to 8.7 min (12 faces) on 16 vCPUs, summing to 12 min.", "r²SCAN+rVV10 relaxation in a fixed cell, 2 runs (cell with vacuum, 5 steps): 2.0 min (36 atoms, 32 k-points) and 4.1 min (72 atoms, 16 k-points) on 16 vCPUs (Intel Xeon).", "r²SCAN+rVV10 relaxation in a fixed cell (36 atoms, 16 k-points, cell with vacuum, 8 steps): 8 s on one H100 GPU.", "r²SCAN+rVV10 single point, 2 runs (36 atoms, cell with vacuum): 2.4 min (72 k-points) and 4.8 min (36 k-points) on 4 vCPUs.", "r²SCAN+rVV10 single point, 3 runs: from 53 s (36 atoms, 288 k-points) to 2.2 min (72 atoms, 36 k-points, cell with vacuum) on 16 vCPUs, summing to 4.6 min.", "r²SCAN+rVV10 single point (36 atoms, 288 k-points): 6 s on one H100 GPU.", "Together these used 6.4 vCPU-hours and 14 s of an H100.", "These runs were for 3 cuts of its faces together."]}}